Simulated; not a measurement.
{"formula": "CaFeAl11", "space_group": "C2/m", "property": "magnetic moments under pressure", "method": {"name": "r²SCAN, from cells of slightly less and more volume with the shape and atoms relaxed, at 0 K", "program": "dft", "known_error": "In our tests of r²SCAN on three strongly magnetic metals, the net moment's fall with pressure was within 12% of the measured one in two of them, but three times too small in YFe₂, and in 29 crystals whose d ln m/d ln V was 1 or more, another meta-GGA found no magnetic order in half, and typically differed by a factor of two in the rest."}, "notes": ["The remaining notes are on the crystal's structure and ground state.", "r²SCAN puts the magnetic metals Cr, Fe and Co too low in energy beside many of their compounds, so one that has been made can seem unstable, most of all where that element is among its competing phases.", "r²SCAN can give a metal moments that are too large, or that the real one lacks, and can choose the wrong order."], "values": {"log_moment_slope_with_log_volume": 3.12, "hydrostatic_bulk_modulus_GPa": 80.7}, "structure": {"cell": {"a": 5.169, "b": 12.715, "c": 7.039, "beta": 110.33}, "sites": [["Ca", "2a", 0, 0, 0], ["Fe", "2d", 0, 0.5, 0.5], ["Al", "2c", 0, 0, 0.5], ["Al", "4e", 0.25, 0.25, 0], ["Al", "8j", 0.1042, 0.3919, 0.2288], ["Al", "8j", 0.1894, 0.1729, 0.3603]], "relaxed_in": "r²SCAN", "starting_structure": "a calculated one from the Alexandria database"}, "ground_state": {"method": "r²SCAN", "program": "dft", "energy_above_hull_meV_per_atom": 39, "magnetic_order": "antiferromagnetic"}, "notes_on_the_results": {"notes": ["With 2% less and more volume (steps of 0.02 in ln V), and the shape and atoms relaxed, in the same magnetic order, the pressure changes by +1.68 and −1.55 GPa, which is a bulk modulus of 80.7 GPa. Each 1% of volume changes a by 0.29%, b by 0.28% and c by 0.40%, and the angles too.", "The integral of the spin density's size, which is 0.22 μB per atom, changes by −6.72% when squeezed and by +5.74% when stretched, so d ln m/d ln V is 3.12."]}, "run_times": {"this_property": ["r²SCAN relaxation in a fixed cell, 9 runs (26 atoms, 216 k-points, spin-polarised): from 40 s (2 steps) to 73 s (3 steps) on 16 vCPUs (AMD EPYC), summing to 8.8 min."]}}